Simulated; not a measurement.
{"formula": "Sr3Pd4Si2", "space_group": "C2/m", "property": "orbital make-up of the electronic states", "method": {"name": "r²SCAN, with Löwdin's projections of the states", "program": "our DFT code", "known_error": "In our tests on 61 crystals, our DFT code and VASP agreed within 0.05 eV on a centre and 1 point on a share nine times in ten, but another choice of orbitals often changes a share by 10 to 60% of itself, and typically moves a centre by 0.1 eV, or by 0.3 for an early metal's d and 0.7 for a metal's p."}, "notes": ["Our DFT code projects the states on free atoms' orbitals, made orthogonal by Löwdin's method, and our own script averages over energy, so counts and shares are approximate.", "A shell's centre is the mean energy of the middle 80% of its filled states, over all its element's atoms, and its marks are the means around their 10% and 90% points. Its count includes its share of the bonds, so a formally empty shell has one too.", "Energies are from the Fermi level, and states are counted down to −12 eV, or −17 for Si 3p. A shell may have gaps between its marks, so its centre is a mean and needn't be a level. Weight in a distant band can pull a mark far out, and the centre too.", "Densities of states are of both spins, and are converged to about 5%, except beside narrow peaks and in dips. Those at the Fermi level are averaged over about 0.1 eV, so beside a steep edge they take in its tail.", "The rest of the states lies in shells that aren't named, such as most elements' outer s, or in no orbital, as between the atoms. Most metals' empty p shells aren't projected on, so their neighbours' counts and shares take in part of that weight.", "The empty d shell of Sr is projected on for the shares, and not for the counts.", "The d shell of Sr is wide enough to take in part of the neighbours' states, so its weight at the Fermi level can be too high."], "structure": {"cell": {"a": 11.1, "b": 4.242, "c": 8.773, "beta": 102.39}, "sites": [["Sr", "2a", 0, 0, 0], ["Sr", "4i", 0.3815, 0, 0.6156], ["Pd", "4i", 0.097, 0, 0.6474], ["Pd", "4i", 0.2711, 0, 0.9152], ["Si", "4i", 0.3177, 0, 0.2095]], "relaxed_in": "r²SCAN", "starting_structure": "a calculated one from the Alexandria database"}, "values": {"filled_shells": {"Pd 4d": {"electrons_per_atom": 9.4, "centre_eV": -3.35, "lower_mark_eV": -5.0, "upper_mark_eV": -2.1}, "Si 3p": {"electrons_per_atom": 3.3, "centre_eV": -2.95, "lower_mark_eV": -5.4, "upper_mark_eV": -0.4}}, "states_at_the_fermi_level_per_eV_per_atom": 0.48, "mean_states_per_eV_per_atom_in_ranges_from_the_fermi_level": {"−1.5 to 0 eV": 0.42, "−0.3 to 0 eV": 0.49, "0 to 0.3 eV": 0.47, "0 to 1.5 eV": 0.51}, "shares_at_the_fermi_level_percent": {"Si 3p": 31, "Sr 4d": 28, "Pd 4d": 24, "the rest": 17}, "states_at_the_fermi_level_per_eV_per_atom_of_its_element": {"Sr 4d": 0.4, "Pd 4d": 0.25, "Si 3p": 0.67}}, "ground_state": {"method": "r²SCAN", "program": "our DFT code", "energy_above_hull_meV_per_atom": 47, "magnetic_order": "none"}, "notes_on_the_results": {"notes": ["Within 1.5 eV of the Fermi level the density of states, per eV and atom and averaged over about 0.1 eV, is highest (0.76) at +1.45 eV. Within 1.5 eV of the Fermi level it is lowest (0.32) at −0.65 eV.", "The remaining notes are on the crystal's structure and ground state.", "Another structure of this formula, one from Alexandria in space group C2/m too but with its atoms arranged differently, lies 14 meV per atom below the crystal."]}, "run_times": {"this_property": ["Our DFT code, r²SCAN single point with density of states, 2 runs (9 atoms, 324 k-points, 2,312-point k-mesh for the density of states): 66 to 83 s each on 16 vCPUs (Intel Xeon).", "Of these, the runs added for the analysis of the shells (methods run: r²SCAN) used 18 vCPU-minutes.", "Of these, the runs added for the analysis of the Fermi level (methods run: r²SCAN) used 22 vCPU-minutes.", "A calculation may also rest on runs that weren't added for it."]}}